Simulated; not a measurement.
{"property": "XPS core-level shifts at a defect", "host": "quartz-type GeO₂", "formula": "GeO2", "space_group": "P3_121", "defect": "a vacancy of O next to an interstitial H", "symbol": "v_O–H_i(-1)", "charge": -1, "series": ["Core-level shifts of the host's atoms around an interstitial guest next to a vacancy of O in quartz-type GeO₂"], "method": "Every value is calculated by DFT, and not measured, in the plane-wave PAW program VASP 6.6.1. The cell has 126 sites, on a lattice from r²SCAN in our DFT code, with one mean-value k-point, a cutoff of 410 eV, a finer grid for the density than usual and the PAW files Ge_d_GW, H and O. The start is the lowest state of this charge in an earlier search of many sites, shapes and spins, in r²SCAN and HSE06. Its relaxation is in the meta-GGA r²SCAN, as a closed shell. That state's bonds, charges and core levels are used to choose at most three atoms, within 5.5 Å of the defect. On that structure, r²SCAN, the screened hybrid HSE06 and the GGA PBEsol give each one's binding energy as the difference of two total energies (ΔSCF), without and with a whole core hole. Its electron leaves the cell, the valence electrons relax, and the atoms and the other core electrons are held. The hole has no spin, and there is no spin–orbit coupling. Such an energy holds a constant of the PAW file, so only its shift is given, from a reference in the same supercell. Our own code aligns each cell with the perfect one by its far atoms' core levels, and takes out the potential of a charged defect's images, as Kumagai and Oba's point charges (Phys. Rev. B 89, 195205) in the crystal's calculated static permittivity. Bader charges are from critic2, with the smooth valence density summed in the whole density's basins, so they can differ from all-electron ones. The warm-ups start from neutral atoms' density, which in a charged cell draws a harmless warning from VASP's mixer (BRMIX).", "definitions": "A positive shift is to a higher binding energy. It's that between two peaks of one sample, with one Fermi level, in the limit of few defects. A defect that moves the Fermi level also moves all the peaks together, which isn't counted. A charged defect's own potential is counted, with no screening by free carriers or by a nearby defect of the other sign. The initial-state part is from the Kohn–Sham core level in the ground state, and the screening part is the rest, which is negative where the electrons screen the hole better than at the reference. The final state is the one that an SCF with a closed shell reached, and there are no satellites, widths or intensities. Few atoms lie beside a dilute defect, so a shift doesn't show that its peak could be seen. A small v is a vacancy.", "lab_check": "This method missed its lab check, whose mark was a mean miss of 25%. On 36 shifts of a host's atom with one or two known bonds changed, r²SCAN's mean miss was 0.63 eV, or 56% of the measured shifts' mean size (59% in HSE06 and 52% in PBEsol). Of the 34 that were measured at 0.3 eV or more, it gave 33 the right sign and 1 almost no shift, but it gave the smaller shift of Si–H in silicon the wrong sign. All are lines of O, C, Si, Ge or As, so no metal's line was checked, and none was measured at a lone defect in a bulk crystal. They are of the same bond at a surface, at an interface or in a film, where its strain, screening and charge differ. Our shift was too large in 13 of the 14 where our defect was charged (mostly O–H), and too small in 15 of the 22 where it was neutral. On 6 shifts between two forms of a guest, mostly in heavily doped or implanted samples, r²SCAN's mean miss was 2.55 eV (89%), with every sign right. Most of that miss is from two shifts in SiO₂ between forms of opposite charge, which it made about 2.5 times too large.", "known_error": "In our tests in r²SCAN, a cell about twice as large moved 35 shifts at 16 charged defects by a mean 0.02 eV (1.5% of their mean size) and at most 0.08, and 12 shifts at 6 neutral ones by a mean 0.04 eV (6%) and at most 0.15, at a deep defect in silicon. A cutoff of 600 eV with harder PAW files for the light elements moved 20 shifts by a mean 0.01 eV (0.7%). Like atoms' core levels in the perfect cells differ by up to 0.04 eV, and mostly by under 0.01, so a shift of under 0.1 eV means little. Searching 61 defects again, with three times the random moves, found a lower state at 7 of their 183 stable charges (4%).", "notes": ["Any electrons in the empty site are counted in its neighbours' Bader charges, and can be shared out unevenly among like atoms, so only their sum is reliable.", "H has no core level."], "lines": [{"line": "O 1s", "atom": "O1", "which": "an O that is bonded to H, and is part of the defect itself, on no site of O's own or sharing one", "neighbours_in_r²SCAN": "1 H at 0.97 Å, 2 Ge at 2.01 to 2.02 Å and 2 O at 2.52 to 2.53 Å", "Bader_charge_in_r²SCAN_e": -1.31, "against": "the line of O in the perfect crystal", "shift_eV": {"r²SCAN": -0.81, "HSE06": -0.86, "PBEsol": -0.87}, "agreement_between_methods": "The three methods agree on the sign. They span 0.06 eV, or 7% of their mean size.", "parts_in_r²SCAN_eV": {"initial_state": -0.81, "screening": 0.0}, "alignment_and_images_included_in_r²SCAN_eV": -0.53, "reference_sites_in_r²SCAN": [{"neighbours": "2 Ge at 1.75 to 1.76 Å", "Bader_charge_e": -1.26}]}, {"line": "Ge 2p", "atom": "Ge6", "which": "the Ge whose bonds the defect changes most, or one of several such, which is on or near a site of its own, 1.5 Å from the nearest part of the defect", "neighbours_in_r²SCAN": "3 O at 1.78 to 1.80 Å and 1 Ge at 2.51 Å", "Bader_charge_in_r²SCAN_e": 1.79, "against": "the line of Ge in the perfect crystal", "shift_eV": {"r²SCAN": -1.3, "HSE06": -1.31, "PBEsol": -1.24}, "agreement_between_methods": "The three methods agree on the sign. They span 0.07 eV, or 5% of their mean size.", "parts_in_r²SCAN_eV": {"initial_state": -0.81, "screening": -0.49}, "alignment_and_images_included_in_r²SCAN_eV": -0.5, "reference_sites_in_r²SCAN": [{"neighbours": "4 O at 1.75 to 1.76 Å", "Bader_charge_e": 2.52}]}, {"line": "O 1s", "atom": "O13", "which": "of the O at and around the defect, the one with the largest initial-state shift, which is on or near a site of its own, 2.8 Å from the nearest part of the defect", "neighbours_in_r²SCAN": "2 Ge at 1.73 to 1.83 Å", "Bader_charge_in_r²SCAN_e": -1.26, "against": "the line of O in the perfect crystal", "shift_eV": {"r²SCAN": -1.36, "HSE06": -1.4, "PBEsol": -1.31}, "agreement_between_methods": "The three methods agree on the sign. They span 0.09 eV, or 7% of their mean size.", "parts_in_r²SCAN_eV": {"initial_state": -1.14, "screening": -0.22}, "alignment_and_images_included_in_r²SCAN_eV": -0.49, "reference_sites_in_r²SCAN": [{"neighbours": "2 Ge at 1.75 to 1.76 Å", "Bader_charge_e": -1.26}]}], "structure_in_r²SCAN": {"shape": "One O lies between the sites, with 1 H at 0.97 Å, 2 Ge at 2.01 to 2.02 Å and 2 O at 2.52 to 2.53 Å. One H lies between the sites, with 1 O at 0.97 Å. A 2-fold site of O is empty, 1.68 Å from the O and 2.27 Å from the H. A 2-fold site of O is empty, 1.68 Å from the O and 2.28 Å from the H. The two empty sites are 3.02 Å apart. Those two atoms are 0.97 Å apart. Of the host's other atoms, these have drawn together: Ge–Ge from 3.16 to 2.50 Å and Ge–Ge from 3.16 to 2.51 Å.", "largest_force_eV_per_Å": 0.03, "triplet_above_the_closed_shell_at_this_structure_and_k_point_eV": 3.59, "nearest_and_most_shifted_atoms": {"columns": "atom, x, y and z (Å from the defect's middle), Bader charge (e), and initial-state shift (eV; Ge 2p and O 1s) from its own site in the perfect crystal, or for one of the defect's own atoms from its reference", "rows": ["O1 -0.060 -0.108 -0.002 -1.31 -0.81", "H2 -0.543 -0.951 0.005 +0.64 –", "Ge3 -1.435 0.901 1.083 +2.06 -0.62", "Ge4 1.496 -0.790 -1.082 +2.06 -0.62", "Ge5 0.436 1.332 2.691 +1.80 -0.79", "Ge6 0.957 1.067 -2.679 +1.79 -0.81", "O7 0.754 -2.403 -0.667 -1.27 -0.82", "O8 -2.459 -0.550 0.673 -1.27 -0.81", "O9 2.139 1.515 2.201 -1.26 -0.79", "O10 0.251 2.631 -2.197 -1.26 -0.78", "O11 -0.059 -2.567 2.143 -1.27 -0.37", "O12 -2.204 -1.335 -2.136 -1.27 -0.40", "O13 -2.483 1.606 2.401 -1.26 -1.14", "O14 2.624 -1.346 -2.406 -1.26 -1.13", "O15 0.017 0.590 -4.136 -1.26 -0.74", "O16 0.470 0.246 4.127 -1.26 -0.72", "O17 -1.853 1.997 -0.261 -1.26 -0.88", "O18 2.665 -0.602 0.253 -1.26 -0.89", "O19 0.207 2.938 3.433 -1.26 -0.87", "O20 2.474 1.665 -3.403 -1.26 -0.88"]}, "primitive_cell_Å": ["4.9873 0.0000 0.0000", "-2.4936 4.3191 0.0000", "0.0000 0.0000 5.6746"], "supercell_matrix": [[0, 1, -2], [2, -1, 0], [-3, -2, 0]], "nearest_image_Å": 12.4}, "run_times": ["r²SCAN relaxation in VASP, with core levels and a triplet's single point (126 atoms): 1,928 s on 16 vCPUs (AMD EPYC).", "r²SCAN relaxation of the perfect cell in VASP, with core levels (126 atoms): 855 s on 16 vCPUs (AMD EPYC).", "r²SCAN single point in VASP, and its Bader charges in critic2, 2 runs (126 atoms): 390 to 512 s each on 16 vCPUs (AMD EPYC).", "r²SCAN single points without a core hole and with each, in VASP, from a semilocal warm-up, 3 runs (126 atoms): 599 to 1,400 s each on 16 vCPUs (AMD EPYC, Intel Xeon).", "HSE06 single point without a core hole, in VASP, from a semilocal warm-up, 2 runs (126 atoms): 1,327 to 1,587 s each on 16 vCPUs (AMD EPYC).", "HSE06 single point with a core hole, in VASP, from a semilocal warm-up, 5 runs (126 atoms): 1,080 to 1,797 s each on 16 vCPUs (AMD EPYC, Intel Xeon).", "PBEsol single points without a core hole and with each, in VASP, from a semilocal warm-up, 3 runs (126 atoms): 282 to 524 s each on 16 vCPUs (AMD EPYC).", "PBEsol single point without a core hole, in VASP, from a semilocal warm-up (126 atoms): 123 s on 16 vCPUs (AMD EPYC)."]}